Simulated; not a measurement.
{"formula": "RbTlAgBr6", "space_group": "C2", "property": "relaxed structure and formation energy", "method": {"name": "r²SCAN+rVV10", "program": "dft"}, "notes": ["A learned potential took the relaxation's first steps, and DFT finished it. No distortion of lower symmetry was looked for, except any that an order of spins or orbitals brings, so the crystal may be unstable against one.", "The values with spin–orbit coupling rest on a further run, with no atom moved and the spins started along c. All the others leave it out.", "The hull is built from a list of measured and predicted phases of these elements, in the same method. Most of those were relaxed by a learned potential and then loosely by DFT, which in a few left the potential's cell as it was.", "In our tests the cohesive energies of 22 transition metals missed by 0.4 eV per atom on average, and a compound carries its elements' errors in proportion.", "Without spin–orbit coupling, which lowers free atoms of Tl, Pb, Bi and Po, the cohesive energy is too high.", "A label such as Br1 counts that element's sites, in the structure's order.", "The formation energy is relative to bcc Rb, hcp Tl, fcc Ag and solid Br₂.", "Our list of phases has no other structure of this formula, so none was compared.", "Its gap is called direct or indirect in the zone of the magnetic cell, which is twice as large as the crystal's primitive cell and folds its bands.", "Without a U, the gap in r²SCAN+rVV10 of a compound with moments on an open d shell can be several times too narrow.", "r²SCAN+rVV10 can choose the wrong magnetic order, or give one to a crystal that really has none."], "values": {"formation_energy_eV_per_atom": -0.777, "energy_above_hull_meV_per_atom": 59, "cohesive_energy_eV_per_atom": 2.47, "band_gap_eV": 0.41, "gap_is_direct": false, "least_direct_gap_eV": 0.55, "density_g_per_cm3": 4.61, "volume_Å3_per_atom": 35.11, "magnetic_order": "antiferromagnetic", "kind_of_order_is_decided_in_this_method": true, "net_moment_μB_per_formula_unit": 0.0, "formation_energy_with_spin_orbit_eV_per_atom": -0.768, "band_gap_with_spin_orbit_eV": 0.39, "dimensions_of_bonding": 3, "is_polar": true, "nearest_neighbours_Å": {"Ag–Br": 2.6, "Tl–Br": 2.66, "Rb–Br": 3.34}, "neighbours": {"Rb": "6 Br (4 at 3.34 and 2 at 3.42 Å) [RbBr₆ octahedron, angles 78 to 113°]", "Tl": "6 Br (2 at 2.66, 2 at 2.82 and 2 at 2.85 Å) [TlBr₆ octahedron, angles 79 to 109°]", "Ag": "6 Br (2 at 2.60, 2 at 2.61 and 2 at 3.15 Å) [AgBr₆ octahedron, uneven bonds, angles 81 to 101°]", "Br1": "1 Ag at 2.60 Å, 1 Tl at 2.82 Å (Ag–Br–Tl 97°) and 1 Rb at 3.34 Å", "Br2": "1 Tl at 2.66 Å, 1 Ag at 3.15 Å and 1 Rb at 3.42 Å", "Br3": "1 Ag at 2.61 Å, 1 Tl at 2.85 Å (Ag–Br–Tl 100°) and 1 Rb at 3.34 Å"}, "lowest_mixture_of_other_formulas": [{"formula": "RbAgBr3", "space_group": "P4mm", "share_of_atoms": 0.556, "formation_energy_eV_per_atom": -1.043, "structure_is_from": "the Materials Project"}, {"formula": "TlBr3", "space_group": "C2/m", "share_of_atoms": 0.444, "formation_energy_eV_per_atom": -0.577, "structure_is_by_analogy": true}], "energy_above_that_mixture_meV_per_atom": 59}, "structure": {"cell": {"a": 7.6, "b": 11.614, "c": 7.209, "beta": 96.71}, "sites": [["Rb", "2a", 0, 0, 0], ["Tl", "2b", 0, 0.34, 0.5], ["Ag", "2b", 0, 0.69, 0.5], ["Br", "4c", 0.1142, 0.5276, 0.7308], ["Br", "4c", 0.1876, 0.2071, 0.7495], ["Br", "4c", 0.195, 0.8421, 0.6948]], "relaxed_in": "r²SCAN+rVV10", "before_relaxation": {"source": "a calculated one from the Alexandria database", "space_group": "C2", "cell": {"a": 7.754, "b": 11.926, "c": 7.568, "beta": 96.14}, "sites": [["Rb", "2a", 0, 0, 0], ["Tl", "2b", 0, 0.3377, 0.5], ["Ag", "2b", 0, 0.6854, 0.5], ["Br", "4c", 0.1119, 0.5236, 0.7209], ["Br", "4c", 0.1803, 0.2062, 0.7417], ["Br", "4c", 0.1912, 0.8355, 0.6883]]}}, "notes_on_the_results": {"notes": ["Through its 6 Br, Tl shares edges with 3 Ag. Through its 6 Br, Ag shares edges with 3 Tl. That count leaves out Rb.", "Spin–orbit coupling changes the gap by at most a third, and on average narrows the direct gaps by under a third of the least one, so the bands are taken not to be inverted by it."], "on_the_method": {"known_error": "On compounds with a large volume per atom in our tests, it missed measured formation enthalpies by 0.06 eV per atom and volumes by 1.7% on average. Its competing phases and elements may have used any of our builds. Put on one zero, their energies agreed within 0.13 meV per atom in nine of ten, but about one magnetic run in fifty ended in another state."}}, "run_times": {"relaxation_and_ground_state": ["The learned potential PET-MAD, first guess at the structure, which DFT may not use (9 atoms): 9 s on 4 vCPUs (AMD EPYC).", "r²SCAN+rVV10 single point, 3 runs (9 atoms): from 13 s (60 k-points, light settings) to 25 s (30 k-points, spin-polarised) on 4 vCPUs (Intel Xeon), summing to 60 s.", "r²SCAN+rVV10 single point, 7 runs (spin-polarised): from 14 s (9 atoms, 64 k-points, light settings) to 22 s (18 atoms, 32 k-points, light settings) on 16 vCPUs (Intel Xeon), summing to 2.1 min.", "r²SCAN+rVV10 relaxation, 3 runs (spin-polarised): from 24 s (9 atoms, 128 k-points, 2 steps) to 42 s (9 atoms, 60 k-points, 8 steps) on 16 vCPUs (Intel Xeon), summing to 1.7 min.", "r²SCAN+rVV10 single point with band energies, 4 runs (18 atoms, spin-polarised): from 19 s (24 k-points, bands at 14 k-points) to 58 s (64 k-points, bands at 46 k-points) on 16 vCPUs, summing to 2.9 min.", "r²SCAN+rVV10+SOC single point with band energies, 2 runs (18 atoms, 24 k-points): 92 s (with a search for the band edges over many further k-points) and 1.9 min (bands at 14 k-points) on 16 vCPUs (Intel Xeon).", "Together these used 2.8 vCPU-hours."]}}